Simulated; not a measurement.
{"formula": "CaMn2O6", "space_group": "C2/m", "property": "magnetic ground state among collinear orders", "method": {"name": "r²SCAN+U (U = 1.7 eV on Mn)", "program": "dft", "known_error": "On oxides and halides with a U in our tests, it told rightly whether a magnet has a net moment or is an antiferromagnet in 158 of 184, missed measured ordered moments by 0.3 μB on average, and gave an order to 10 of 11 that really have none. Its competing phases and elements may have used one too. Put on one zero, their energies agreed within 0.13 meV per atom in nine of ten, but about one magnetic run in fifty ended in another state."}, "notes": ["The moments are spins alone, and a site's is that within a sphere whose radius is about 0.4 of its atom's shortest bond.", "A label such as O2 counts that element's sites, in the structure's order.", "In our tests on oxides, the gap in r²SCAN with a U missed measured ones by 0.5 eV on average, and was about as often too wide as too narrow."], "caution": "Some of these results are doubtful; see the notes after them.", "structure": {"cell": {"a": 4.717, "b": 8.885, "c": 5.057, "beta": 90.49}, "sites": [["Ca", "2a", 0, 0, 0], ["Mn", "4h", 0, 0.3445, 0.5], ["O", "4i", 0.387, 0, 0.7169], ["O", "8j", 0.1573, 0.1782, 0.315]], "relaxed_in": "r²SCAN+U (U = 1.7 eV on Mn)", "starting_structure": "a calculated one from the Open Quantum Materials Database"}, "values": {"magnetic_order": "antiferromagnetic", "kind_of_order_is_decided_in_this_method": false, "net_moment_μB_per_formula_unit": 0.0, "site_moments_μB": {"Mn": [2.42, -2.42], "O2": [0.38, -0.38]}, "list_of_orders": [{"order": "parallel spins", "energy_meV_per_magnetic_atom": 0}, {"order": "spins opposed in none of the Mn–Mn pairs at 2.83 Å and half at 5.04 Å", "energy_meV_per_magnetic_atom": 28}, {"order": "spins opposed in none of the Mn–Mn pairs at 2.83 Å and all at 5.04 Å", "energy_meV_per_magnetic_atom": 49}, {"order": "the ground state's order (spins opposed in 2/3 of the Mn–Mn pairs at 2.83 Å and none at 5.04 Å)", "energy_meV_per_magnetic_atom": 89}, {"order": "spins opposed in all of the Mn–Mn pairs at 2.83 Å and all at 5.04 Å", "energy_meV_per_magnetic_atom": 172}]}, "ground_state": {"method": "r²SCAN+U", "program": "dft", "energy_above_hull_meV_per_atom": 176}, "notes_on_the_results": {"notes": ["By their coarse meshes of k-points, the list's energies can be several meV off.", "The crystal's relaxation began in space group P-31m with 9 atoms in the primitive cell, and didn't keep that symmetry.", "The magnetic order is undecided, since the states that were compared may fill their orbitals differently. The values are for the one that ends lowest. Spins are parallel out to 2.76 Å, and opposed in all of the Mn–Mn pairs at 2.90 Å. The spins form alternating (100) layers, 2.4 Å apart.", "This is the lowest state found from 19 collinear starts. The list's distances and energies, per Mn, are from rougher runs with fewer k-points, on the structure relaxed from parallel spins. With the two compared states relaxed and with the full k-points, this state lies 42 meV per Mn below parallel spins. The list leaves out further states, from +94 up.", "This order ends lower than in the list, after a relaxation that strains the crystal by up to 4.7% and shifts atoms by up to 0.19 Å.", "The starting structure's symmetry leaves electrons in a partly filled degenerate level, which this order's lower symmetry splits. Parallel spins weren't found with it split alike, so the difference between the two isn't a coupling of spins alone."]}}